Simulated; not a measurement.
{"material": "monolayer PdSe₂ on PtTe", "family": "contacts to monolayer semiconductors", "design": {"channel": "PdSe2", "contact": "PtTe", "face": null}, "system": "monolayer PdSe₂ on PtTe", "channel": "PdSe₂", "contact": "PtTe", "contact_structure": "rhombohedral", "contact_face": "(0001)", "method": "One unstrained sheet on a slab of the contact, relaxed in r²SCAN+rVV10 by our DFT code, with 0.1 eV of Gaussian smearing, from a structure that the learned potential PET-MAD had chosen and relaxed. The free sheet's HSE06 band edges, with spin–orbit shifts from r²SCAN in VASP, are placed by the electrostatic potential at the sheet's innermost atoms. The values are the cells' weighted mean.", "check_against_measurements": {"summary": "Against published spectra of 18 monolayers on clean conductors (such as those of Bruix et al.), hole barriers were 0.20 eV off (root mean square, and 0.64 at worst), and the change from one channel to another 0.13 eV off, while three monolayer transistors' electron barriers (Xing et al. and Liu et al.) were 0.16 to 0.63 eV under the calculated ones. The change from one contact to another is much less sure: in those spectra it was 0.23 eV off, no better than predicting no change (0.20), and in devices, mostly of thicker flakes that were calculated as one sheet, it was 0.34 eV off against 0.42, a gain that rests on one laboratory's series, with only 5 of 14 large calculated changes measured at half their size or more. One more measured contact gave no result, as its relaxation didn't settle. A later comparison, with one spectrum each of MoSSe, WSSe, PtTe₂, phosphorene, arsenene and PbI₂ (such as that of Sakano et al.), was worse: their hole barriers were 0.38 eV off (0.73 for phosphorene), and a change of channel 0.41 eV, against 0.73 for predicting none. Beyond those, only the dichalcogenides of Mo and W, PtSe₂, InSe and GaSe were compared. The other properties, the metallic compounds and most of the other contacts weren't.", "properties": {"electron barrier": {"bar": "missed, with an error of 0.23 eV in a change of contact in spectra, against 0.20 for predicting no change, though it met the bar in devices and, over all the spectra, for a change of channel", "least_change_taken_as_resolved": "0.45 eV"}, "hole barrier": {"bar": "missed, with an error of 0.23 eV in a change of contact in spectra, against 0.20 for predicting no change, though it met the bar in devices and, over all the spectra, for a change of channel", "least_change_taken_as_resolved": "0.45 eV"}}, "failed": {"a barrier's change between two contacts, against spectra": "an error in a change of 0.23 eV, against a bar of 0.40 and 0.20 for predicting no change, though it beat that against devices"}}, "limits": "This is an ideal, clean and static contact to an undoped sheet, unlike a metal that is evaporated straight onto one. The free sheet's edges are moved rigidly, which leaves out the contact's screening of the gap and the mixing of their states. Barriers read from transistors can be far lower. Only pure Fe, Co and Ni have spin, and no charge density wave is looked for, though a contact's free top layer can relax into one. The sheet can shift one thin slab's work function by up to about 0.3 eV.", "definitions": "The electron barrier is the sheet's conduction edge less the Fermi level, and the hole barrier the Fermi level less its valence edge. The spacing is between the two facing planes of atoms. The work of separation parts the two without letting either relax.", "free_sheet": {"structure": "pentagonal", "lattice_A": [5.642, 5.847], "ionisation_energy_eV": 5.971, "electron_affinity_eV": 3.726}, "values": {"electron_barrier_eV": 1.135, "hole_barrier_eV": 1.11, "work_function_of_slab_underside_eV": 4.769, "vacuum_level_change_on_adding_sheet_eV": 0.133, "rigid_work_of_separation_J_per_m2": 0.333, "spacing_between_outer_planes_A": 3.142}, "cells": [{"contact_thickness": "2 layers", "contact_strains": [0.0323, -0.0205], "area_A2": 164.92, "weight": 0.714, "values": {"electron_barrier_eV": 1.137, "hole_barrier_eV": 1.108, "work_function_of_slab_underside_eV": 4.783, "vacuum_level_change_on_adding_sheet_eV": 0.12, "rigid_work_of_separation_J_per_m2": 0.331, "spacing_between_outer_planes_A": 3.135}, "largest_force_eV_per_A": 0.011, "structure_from_learned_potential": {"cell_A": [[5.642, 5.847, 0.0], [-16.925, 11.693, 0.0], [0.0, 0.0, 29.515]], "symbols": ["Se", "Se", "Pd", "Pd", "Se", "Se", "Se", "Se", "Pd", "Pd", "Se", "Se", "Se", "Se", "Pd", "Pd", "Se", "Se", "Se", "Se", "Pd", "Pd", "Se", "Se", "Se", "Se", "Pd", "Pd", "Se", "Se", "Te", "Te", "Te", "Te", "Te", "Te", "Te", "Te", "Te", "Te", "Te", "Te", "Pt", "Pt", "Pt", "Pt", "Pt", "Pt", "Pt", "Pt", "Pt", "Pt", "Pt", "Pt", "Pt", "Pt", "Pt", "Pt", "Pt", "Pt", "Pt", "Pt", "Pt", "Pt", "Pt", "Pt", "Te", "Te", "Te", "Te", "Te", "Te", "Te", "Te", "Te", "Te", "Te", "Te", "Te", "Te", "Te", "Te", "Te", "Te", "Te", "Te", "Te", "Te", "Te", "Te", "Pt", "Pt", "Pt", "Pt", "Pt", "Pt", "Pt", "Pt", "Pt", "Pt", "Pt", "Pt", "Pt", "Pt", "Pt", "Pt", "Pt", "Pt", "Pt", "Pt", "Pt", "Pt", "Pt", "Pt", "Te", "Te", "Te", "Te", "Te", "Te", "Te", "Te", "Te", "Te", "Te", "Te"], "positions_A": [[-22.225, 29.05, 22.325], [-20.58, 31.965, 22.37], [-19.98, 29.725, 21.626], [-17.149, 32.646, 21.575], [-19.384, 33.29, 20.784], [-17.714, 30.36, 20.973], [-16.537, 23.18, 22.303], [-14.876, 26.087, 22.328], [-14.325, 23.864, 21.498], [-11.521, 26.801, 21.52], [-13.748, 27.507, 20.799], [-12.08, 24.527, 20.788], [-16.502, 29.009, 22.515], [-14.947, 31.967, 22.416], [-14.33, 29.732, 21.628], [-11.474, 32.645, 21.654], [-13.694, 33.333, 20.938], [-12.117, 30.43, 20.841], [-10.888, 17.333, 22.361], [-9.296, 20.238, 22.374], [-8.7, 18.024, 21.514], [-5.875, 20.959, 21.578], [-8.106, 21.687, 20.933], [-6.48, 18.726, 20.79], [-10.958, 23.207, 22.433], [-9.342, 26.151, 22.424], [-8.73, 23.905, 21.695], [-5.876, 26.809, 21.637], [-8.105, 27.439, 20.847], [-6.521, 24.585, 20.935], [-10.341, 13.857, 17.728], [-6.629, 12.897, 17.66], [-13.159, 10.935, 17.679], [-9.455, 9.961, 17.716], [-5.662, 8.991, 17.787], [-1.884, 7.987, 17.78], [1.893, 7.011, 17.826], [-8.49, 6.068, 17.771], [-4.706, 5.064, 17.834], [-0.922, 4.093, 17.786], [2.827, 3.078, 17.719], [0.022, 0.154, 17.739], [-9.703, 16.041, 16.464], [-11.611, 9.25, 16.447], [-12.51, 13.14, 16.461], [-8.814, 12.156, 16.468], [-5.025, 11.185, 16.531], [-1.255, 10.222, 16.584], [-3.137, 3.386, 16.585], [-7.848, 8.279, 16.543], [-4.094, 7.28, 16.588], [-0.298, 6.313, 16.568], [3.444, 5.329, 16.55], [0.615, 2.388, 16.532], [-10.975, 11.465, 14.97], [-7.209, 10.484, 15.031], [-8.155, 14.371, 14.976], [-10.02, 7.561, 15.028], [-6.269, 6.593, 15.092], [-2.508, 5.619, 15.104], [1.248, 4.638, 15.076], [-3.441, 9.507, 15.09], [0.316, 8.549, 15.103], [-1.587, 1.716, 15.074], [-14.73, 12.448, 15.014], [-11.914, 15.379, 15.013], [-10.356, 13.697, 13.756], [-6.562, 12.691, 13.779], [-13.178, 10.763, 13.757], [-9.387, 9.771, 13.78], [-5.622, 8.796, 13.838], [-1.869, 7.831, 13.857], [1.865, 6.866, 13.846], [-8.441, 5.868, 13.835], [-4.694, 4.916, 13.86], [-0.951, 3.942, 13.848], [2.811, 2.985, 13.796], [-0.013, 0.068, 13.801], [-9.716, 15.916, 10.96], [-11.596, 9.095, 10.96], [-12.537, 12.992, 10.96], [-8.776, 12.018, 10.96], [-5.015, 11.044, 10.96], [-1.254, 10.069, 10.96], [-3.134, 3.248, 10.96], [-7.836, 8.12, 10.96], [-4.074, 7.146, 10.96], [-0.313, 6.171, 10.96], [3.448, 5.197, 10.96], [0.627, 2.274, 10.96], [-14.731, 12.343, 9.713], [-10.97, 11.368, 9.713], [-11.91, 15.266, 9.713], [-8.149, 14.292, 9.713], [-10.029, 7.471, 9.713], [-6.268, 6.496, 9.713], [-2.507, 5.522, 9.713], [-7.209, 10.394, 9.713], [-3.448, 9.419, 9.713], [0.313, 8.445, 9.713], [-1.567, 1.624, 9.713], [1.254, 4.547, 9.713], [-10.343, 13.642, 8.224], [-6.582, 12.668, 8.224], [-13.164, 10.719, 8.224], [-9.403, 9.744, 8.224], [-5.642, 8.77, 8.224], [-1.88, 7.795, 8.224], [1.88, 6.821, 8.224], [-8.462, 5.847, 8.224], [-4.701, 4.872, 8.224], [-0.94, 3.898, 8.224], [2.821, 2.923, 8.224], [0.0, 0.0, 8.224], [-9.716, 15.916, 7.0], [-11.596, 9.095, 7.0], [-12.537, 12.992, 7.0], [-8.776, 12.018, 7.0], [-5.015, 11.044, 7.0], [-1.254, 10.069, 7.0], [-3.134, 3.248, 7.0], [-7.836, 8.12, 7.0], [-4.074, 7.146, 7.0], [-0.313, 6.171, 7.0], [3.448, 5.197, 7.0], [0.627, 2.274, 7.0]]}, "structure_after_dft": {"cell_A": [[5.642, 5.847, 0.0], [-16.925, 11.693, 0.0], [0.0, 0.0, 29.515]], "symbols": ["Se", "Se", "Pd", "Pd", "Se", "Se", "Se", "Se", "Pd", "Pd", "Se", "Se", "Se", "Se", "Pd", "Pd", "Se", "Se", "Se", "Se", "Pd", "Pd", "Se", "Se", "Se", "Se", "Pd", "Pd", "Se", "Se", "Te", "Te", "Te", "Te", "Te", "Te", "Te", "Te", "Te", "Te", "Te", "Te", "Pt", "Pt", "Pt", "Pt", "Pt", "Pt", "Pt", "Pt", "Pt", "Pt", "Pt", "Pt", "Pt", "Pt", "Pt", "Pt", "Pt", "Pt", "Pt", "Pt", "Pt", "Pt", "Pt", "Pt", "Te", "Te", "Te", "Te", "Te", "Te", "Te", "Te", "Te", "Te", "Te", "Te", "Te", "Te", "Te", "Te", "Te", "Te", "Te", "Te", "Te", "Te", "Te", "Te", "Pt", "Pt", "Pt", "Pt", "Pt", "Pt", "Pt", "Pt", "Pt", "Pt", "Pt", "Pt", "Pt", "Pt", "Pt", "Pt", "Pt", "Pt", "Pt", "Pt", "Pt", "Pt", "Pt", "Pt", "Te", "Te", "Te", "Te", "Te", "Te", "Te", "Te", "Te", "Te", "Te", "Te"], "positions_A": [[-22.222, 29.029, 22.249], [-20.593, 31.944, 22.315], [-19.983, 29.717, 21.568], [-17.156, 32.638, 21.505], [-19.393, 33.297, 20.724], [-17.721, 30.356, 20.907], [-16.541, 23.163, 22.277], [-14.897, 26.071, 22.302], [-14.333, 23.858, 21.481], [-11.528, 26.792, 21.489], [-13.755, 27.503, 20.767], [-12.092, 24.532, 20.757], [-16.503, 28.992, 22.466], [-14.969, 31.948, 22.352], [-14.339, 29.723, 21.583], [-11.482, 32.641, 21.611], [-13.695, 33.333, 20.883], [-12.125, 30.428, 20.804], [-10.885, 17.314, 22.325], [-9.306, 20.216, 22.359], [-8.706, 18.018, 21.476], [-5.883, 20.953, 21.539], [-8.116, 21.69, 20.911], [-6.498, 18.74, 20.731], [-10.954, 23.189, 22.412], [-9.364, 26.129, 22.397], [-8.735, 23.897, 21.679], [-5.877, 26.803, 21.632], [-8.096, 27.444, 20.835], [-6.532, 24.589, 20.913], [-10.328, 13.852, 17.669], [-6.628, 12.896, 17.585], [-13.147, 10.933, 17.609], [-9.459, 9.962, 17.655], [-5.662, 8.991, 17.728], [-1.889, 7.986, 17.716], [1.892, 7.01, 17.767], [-8.494, 6.072, 17.705], [-4.713, 5.06, 17.782], [-0.921, 4.093, 17.718], [2.834, 3.075, 17.647], [0.033, 0.15, 17.677], [-9.695, 16.04, 16.413], [-11.6, 9.242, 16.385], [-12.501, 13.14, 16.408], [-8.805, 12.15, 16.408], [-5.023, 11.18, 16.475], [-1.254, 10.218, 16.537], [-3.137, 3.385, 16.536], [-7.846, 8.279, 16.487], [-4.093, 7.273, 16.543], [-0.295, 6.312, 16.516], [3.45, 5.333, 16.504], [0.622, 2.389, 16.485], [-10.974, 11.456, 14.927], [-7.206, 10.478, 14.986], [-8.15, 14.364, 14.934], [-10.018, 7.547, 14.984], [-6.274, 6.584, 15.057], [-2.508, 5.614, 15.069], [1.25, 4.63, 15.037], [-3.444, 9.494, 15.056], [0.311, 8.545, 15.063], [-1.584, 1.716, 15.039], [-14.727, 12.446, 14.98], [-11.914, 15.381, 14.979], [-10.361, 13.691, 13.722], [-6.561, 12.678, 13.728], [-13.183, 10.754, 13.716], [-9.387, 9.758, 13.738], [-5.625, 8.78, 13.798], [-1.873, 7.821, 13.816], [1.864, 6.858, 13.815], [-8.444, 5.847, 13.792], [-4.696, 4.909, 13.827], [-0.952, 3.936, 13.809], [2.814, 2.978, 13.75], [-0.011, 0.066, 13.761], [-9.716, 15.916, 11.019], [-11.596, 9.095, 11.019], [-12.537, 12.992, 11.019], [-8.776, 12.018, 11.019], [-5.015, 11.044, 11.019], [-1.254, 10.069, 11.019], [-3.134, 3.248, 11.019], [-7.836, 8.12, 11.019], [-4.074, 7.146, 11.019], [-0.313, 6.171, 11.019], [3.448, 5.197, 11.019], [0.627, 2.274, 11.019], [-14.731, 12.343, 9.777], [-10.97, 11.368, 9.777], [-11.91, 15.266, 9.777], [-8.149, 14.292, 9.777], [-10.029, 7.471, 9.777], [-6.268, 6.496, 9.777], [-2.507, 5.522, 9.777], [-7.209, 10.394, 9.777], [-3.448, 9.419, 9.777], [0.313, 8.445, 9.777], [-1.567, 1.624, 9.777], [1.254, 4.547, 9.777], [-10.343, 13.642, 8.314], [-6.582, 12.668, 8.314], [-13.164, 10.719, 8.314], [-9.403, 9.744, 8.314], [-5.642, 8.77, 8.314], [-1.88, 7.795, 8.314], [1.88, 6.821, 8.314], [-8.462, 5.847, 8.314], [-4.701, 4.872, 8.314], [-0.94, 3.898, 8.314], [2.821, 2.923, 8.314], [0.0, 0.0, 8.314], [-9.716, 15.916, 7.086], [-11.596, 9.095, 7.086], [-12.537, 12.992, 7.086], [-8.776, 12.018, 7.086], [-5.015, 11.044, 7.086], [-1.254, 10.069, 7.086], [-3.134, 3.248, 7.086], [-7.836, 8.12, 7.086], [-4.074, 7.146, 7.086], [-0.313, 6.171, 7.086], [3.448, 5.197, 7.086], [0.627, 2.274, 7.086]]}}, {"contact_thickness": "2 layers", "contact_strains": [-0.0134, -0.0161], "area_A2": 197.9, "weight": 0.286, "values": {"electron_barrier_eV": 1.132, "hole_barrier_eV": 1.113, "work_function_of_slab_underside_eV": 4.736, "vacuum_level_change_on_adding_sheet_eV": 0.165, "rigid_work_of_separation_J_per_m2": 0.338, "spacing_between_outer_planes_A": 3.159}, "largest_force_eV_per_A": 0.003, "structure_from_learned_potential": {"cell_A": [[0.0, 11.693, 0.0], [-16.925, -5.847, 0.0], [0.0, 0.0, 29.967]], "symbols": ["Se", "Se", "Pd", "Pd", "Se", "Se", "Se", "Se", "Pd", "Pd", "Se", "Se", "Se", "Se", "Pd", "Pd", "Se", "Se", "Se", "Se", "Pd", "Pd", "Se", "Se", "Se", "Se", "Pd", "Pd", "Se", "Se", "Se", "Se", "Pd", "Pd", "Se", "Se", "Te", "Te", "Te", "Te", "Te", "Te", "Te", "Te", "Te", "Te", "Te", "Te", "Te", "Te", "Te", "Pt", "Pt", "Pt", "Pt", "Pt", "Pt", "Pt", "Pt", "Pt", "Pt", "Pt", "Pt", "Pt", "Pt", "Pt", "Pt", "Pt", "Pt", "Pt", "Pt", "Pt", "Pt", "Pt", "Pt", "Pt", "Pt", "Pt", "Pt", "Pt", "Pt", "Te", "Te", "Te", "Te", "Te", "Te", "Te", "Te", "Te", "Te", "Te", "Te", "Te", "Te", "Te", "Te", "Te", "Te", "Te", "Te", "Te", "Te", "Te", "Te", "Te", "Te", "Te", "Te", "Te", "Te", "Pt", "Pt", "Pt", "Pt", "Pt", "Pt", "Pt", "Pt", "Pt", "Pt", "Pt", "Pt", "Pt", "Pt", "Pt", "Pt", "Pt", "Pt", "Pt", "Pt", "Pt", "Pt", "Pt", "Pt", "Pt", "Pt", "Pt", "Pt", "Pt", "Pt", "Te", "Te", "Te", "Te", "Te", "Te", "Te", "Te", "Te", "Te", "Te", "Te", "Te", "Te", "Te"], "positions_A": [[-14.282, 7.575, 22.621], [-12.689, 10.479, 22.47], [-12.066, 8.226, 21.794], [-9.238, 11.153, 21.91], [-11.406, 11.874, 21.04], [-9.775, 8.866, 21.179], [-14.293, 13.345, 22.592], [-12.712, 16.29, 22.725], [-12.082, 14.086, 21.859], [-9.254, 17.014, 22.058], [-11.467, 17.637, 21.212], [-9.819, 14.799, 21.277], [-8.696, 7.561, 22.865], [-7.078, 10.469, 22.849], [-6.453, 8.232, 22.113], [-3.599, 11.15, 22.164], [-5.795, 11.836, 21.4], [-4.212, 8.902, 21.418], [-8.69, 13.367, 22.793], [-7.058, 16.317, 22.876], [-6.456, 14.082, 22.089], [-3.617, 17.007, 22.084], [-5.851, 17.687, 21.363], [-4.24, 14.773, 21.368], [-3.005, 7.522, 22.916], [-1.386, 10.448, 22.967], [-0.826, 8.24, 22.053], [2.008, 11.16, 21.949], [-0.275, 11.792, 21.348], [1.358, 8.938, 21.214], [-2.998, 13.412, 22.868], [-1.353, 16.328, 22.745], [-0.821, 14.077, 21.97], [1.998, 17.001, 21.724], [-0.279, 17.721, 21.147], [1.366, 14.719, 21.081], [0.032, 0.024, 18.042], [-0.009, 3.895, 18.091], [-3.381, 1.924, 18.112], [-6.817, 0.004, 18.081], [-10.191, -1.93, 18.06], [-13.54, -3.894, 18.124], [-0.013, 7.806, 18.091], [-3.399, 5.85, 18.16], [-6.783, 3.887, 18.165], [-10.183, 1.925, 18.068], [-13.588, 0.006, 18.126], [-3.378, 9.776, 18.106], [-6.787, 7.814, 18.146], [-10.14, 5.864, 18.104], [-13.533, 3.911, 18.132], [-15.774, 3.887, 16.805], [-15.773, -3.867, 16.782], [-2.242, 0.004, 16.792], [-5.644, -1.948, 16.835], [-9.022, 7.812, 16.814], [-12.406, 5.851, 16.822], [-15.818, 0.004, 16.8], [-2.28, 3.903, 16.837], [-5.646, 1.955, 16.839], [-9.046, -0.002, 16.767], [-12.453, -1.932, 16.808], [-2.278, 7.791, 16.836], [-5.658, 5.845, 16.866], [-9.023, 3.889, 16.833], [-12.447, 1.943, 16.816], [-1.125, 1.97, 15.294], [-1.157, 5.847, 15.311], [-4.529, 3.906, 15.334], [-7.891, 1.955, 15.302], [-11.31, 0.005, 15.286], [-14.677, -1.925, 15.273], [-1.122, 9.729, 15.301], [-4.531, 7.787, 15.334], [-7.898, 5.846, 15.33], [-11.284, 3.891, 15.316], [-14.678, 1.942, 15.288], [-4.514, 0.003, 15.315], [-7.885, -1.95, 15.291], [-11.29, 7.81, 15.309], [-14.655, 5.85, 15.3], [0.003, 0.001, 14.017], [-0.012, 3.917, 13.991], [-3.393, 1.962, 14.026], [-6.758, 0.006, 14.004], [-10.151, -1.944, 14.008], [-13.536, -3.889, 14.004], [-0.01, 7.783, 14.0], [-3.406, 5.847, 14.02], [-6.767, 3.908, 14.018], [-10.149, 1.954, 14.009], [-13.543, 0.012, 13.972], [-3.391, 9.733, 14.033], [-6.767, 7.784, 14.014], [-10.154, 5.85, 14.033], [-13.531, 3.896, 14.011], [-15.796, 3.898, 11.106], [-15.796, -3.898, 11.106], [-2.257, 0.0, 11.106], [-5.642, -1.949, 11.106], [-9.026, 7.795, 11.106], [-12.411, 5.847, 11.106], [-15.796, 0.0, 11.106], [-2.257, 3.898, 11.106], [-5.642, 1.949, 11.106], [-9.026, 0.0, 11.106], [-12.411, -1.949, 11.106], [-2.257, 7.795, 11.106], [-5.642, 5.847, 11.106], [-9.026, 3.898, 11.106], [-12.411, 1.949, 11.106], [-14.668, 1.949, 9.806], [-14.668, 5.847, 9.806], [-1.128, 9.744, 9.806], [-4.513, 7.795, 9.806], [-7.898, 5.847, 9.806], [-11.283, 3.898, 9.806], [-14.668, -1.949, 9.806], [-1.128, 1.949, 9.806], [-4.513, 0.0, 9.806], [-7.898, -1.949, 9.806], [-11.283, -3.898, 9.806], [-1.128, 5.847, 9.806], [-4.513, 3.898, 9.806], [-7.898, 1.949, 9.806], [-11.283, 0.0, 9.806], [0.0, 0.0, 8.288], [0.0, 3.898, 8.288], [-3.385, 1.949, 8.288], [-6.77, 0.0, 8.288], [-10.155, -1.949, 8.288], [-13.54, -3.898, 8.288], [0.0, 7.795, 8.288], [-3.385, 5.847, 8.288], [-6.77, 3.898, 8.288], [-10.155, 1.949, 8.288], [-13.54, 0.0, 8.288], [-3.385, 9.744, 8.288], [-6.77, 7.795, 8.288], [-10.155, 5.847, 8.288], [-13.54, 3.898, 8.288], [-15.796, 3.898, 7.0], [-15.796, -3.898, 7.0], [-2.257, 0.0, 7.0], [-5.642, -1.949, 7.0], [-9.026, 7.795, 7.0], [-12.411, 5.847, 7.0], [-15.796, 0.0, 7.0], [-2.257, 3.898, 7.0], [-5.642, 1.949, 7.0], [-9.026, 0.0, 7.0], [-12.411, -1.949, 7.0], [-2.257, 7.795, 7.0], [-5.642, 5.847, 7.0], [-9.026, 3.898, 7.0], [-12.411, 1.949, 7.0]]}, "structure_after_dft": {"cell_A": [[0.0, 11.693, 0.0], [-16.925, -5.847, 0.0], [0.0, 0.0, 29.967]], "symbols": ["Se", "Se", "Pd", "Pd", "Se", "Se", "Se", "Se", "Pd", "Pd", "Se", "Se", "Se", "Se", "Pd", "Pd", "Se", "Se", "Se", "Se", "Pd", "Pd", "Se", "Se", "Se", "Se", "Pd", "Pd", "Se", "Se", "Se", "Se", "Pd", "Pd", "Se", "Se", "Te", "Te", "Te", "Te", "Te", "Te", "Te", "Te", "Te", "Te", "Te", "Te", "Te", "Te", "Te", "Pt", "Pt", "Pt", "Pt", "Pt", "Pt", "Pt", "Pt", "Pt", "Pt", "Pt", "Pt", "Pt", "Pt", "Pt", "Pt", "Pt", "Pt", "Pt", "Pt", "Pt", "Pt", "Pt", "Pt", "Pt", "Pt", "Pt", "Pt", "Pt", "Pt", "Te", "Te", "Te", "Te", "Te", "Te", "Te", "Te", "Te", "Te", "Te", "Te", "Te", "Te", "Te", "Te", "Te", "Te", "Te", "Te", "Te", "Te", "Te", "Te", "Te", "Te", "Te", "Te", "Te", "Te", "Pt", "Pt", "Pt", "Pt", "Pt", "Pt", "Pt", "Pt", "Pt", "Pt", "Pt", "Pt", "Pt", "Pt", "Pt", "Pt", "Pt", "Pt", "Pt", "Pt", "Pt", "Pt", "Pt", "Pt", "Pt", "Pt", "Pt", "Pt", "Pt", "Pt", "Te", "Te", "Te", "Te", "Te", "Te", "Te", "Te", "Te", "Te", "Te", "Te", "Te", "Te", "Te"], "positions_A": [[-14.262, 7.572, 22.509], [-12.703, 10.463, 22.316], [-12.055, 8.221, 21.674], [-9.238, 11.148, 21.848], [-11.378, 11.894, 20.92], [-9.751, 8.868, 21.099], [-14.27, 13.314, 22.46], [-12.728, 16.267, 22.648], [-12.068, 14.085, 21.762], [-9.248, 17.013, 22.053], [-11.438, 17.634, 21.157], [-9.798, 14.815, 21.228], [-8.707, 7.557, 22.841], [-7.101, 10.458, 22.822], [-6.458, 8.226, 22.125], [-3.594, 11.148, 22.17], [-5.781, 11.841, 21.388], [-4.225, 8.908, 21.434], [-8.692, 13.345, 22.746], [-7.07, 16.29, 22.89], [-6.454, 14.072, 22.09], [-3.607, 16.997, 22.07], [-5.847, 17.688, 21.389], [-4.246, 14.773, 21.358], [-2.98, 7.495, 22.9], [-1.376, 10.43, 22.939], [-0.82, 8.232, 22.016], [2.007, 11.16, 21.868], [-0.284, 11.784, 21.28], [1.34, 8.954, 21.139], [-2.968, 13.401, 22.846], [-1.344, 16.306, 22.684], [-0.813, 14.068, 21.904], [1.996, 16.993, 21.581], [-0.294, 17.732, 21.07], [1.351, 14.721, 20.957], [0.022, 0.018, 17.968], [-0.017, 3.899, 18.022], [-3.39, 1.923, 18.058], [-6.826, -0.005, 18.023], [-10.209, -1.94, 17.991], [-13.548, -3.906, 18.061], [-0.012, 7.793, 18.012], [-3.401, 5.852, 18.106], [-6.782, 3.892, 18.111], [-10.189, 1.923, 18.0], [-13.591, 0.002, 18.064], [-3.395, 9.762, 18.044], [-6.795, 7.802, 18.086], [-10.143, 5.862, 18.024], [-13.536, 3.908, 18.073], [-15.778, 3.886, 16.757], [-15.782, -3.868, 16.735], [-2.26, -0.001, 16.756], [-5.661, -1.954, 16.788], [-9.026, 7.814, 16.759], [-12.412, 5.847, 16.769], [-15.814, -0.003, 16.743], [-2.289, 3.902, 16.797], [-5.658, 1.953, 16.803], [-9.054, -0.008, 16.728], [-12.467, -1.942, 16.758], [-2.283, 7.79, 16.786], [-5.656, 5.844, 16.815], [-9.02, 3.886, 16.788], [-12.452, 1.944, 16.768], [-1.14, 1.962, 15.26], [-1.164, 5.844, 15.265], [-4.535, 3.897, 15.291], [-7.899, 1.945, 15.263], [-11.317, 0.001, 15.243], [-14.686, -1.932, 15.217], [-1.131, 9.732, 15.261], [-4.535, 7.791, 15.286], [-7.903, 5.844, 15.285], [-11.281, 3.887, 15.271], [-14.685, 1.942, 15.238], [-4.528, 0.001, 15.279], [-7.895, -1.944, 15.242], [-11.293, 7.807, 15.261], [-14.668, 5.849, 15.255], [-0.009, 0.002, 13.976], [-0.028, 3.908, 13.961], [-3.402, 1.953, 13.991], [-6.764, 0.007, 13.962], [-10.159, -1.943, 13.966], [-13.542, -3.896, 13.968], [-0.022, 7.783, 13.968], [-3.418, 5.843, 13.994], [-6.777, 3.9, 13.991], [-10.156, 1.945, 13.972], [-13.553, 0.009, 13.94], [-3.397, 9.74, 13.994], [-6.776, 7.784, 13.984], [-10.158, 5.847, 13.994], [-13.534, 3.898, 13.98], [-15.796, 3.898, 11.164], [-15.796, -3.898, 11.164], [-2.257, 0.0, 11.164], [-5.642, -1.949, 11.164], [-9.026, 7.795, 11.164], [-12.411, 5.847, 11.164], [-15.796, 0.0, 11.164], [-2.257, 3.898, 11.164], [-5.642, 1.949, 11.164], [-9.026, 0.0, 11.164], [-12.411, -1.949, 11.164], [-2.257, 7.795, 11.164], [-5.642, 5.847, 11.164], [-9.026, 3.898, 11.164], [-12.411, 1.949, 11.164], [-14.668, 1.949, 9.879], [-14.668, 5.847, 9.879], [-1.128, 9.744, 9.879], [-4.513, 7.795, 9.879], [-7.898, 5.847, 9.879], [-11.283, 3.898, 9.879], [-14.668, -1.949, 9.879], [-1.128, 1.949, 9.879], [-4.513, 0.0, 9.879], [-7.898, -1.949, 9.879], [-11.283, -3.898, 9.879], [-1.128, 5.847, 9.879], [-4.513, 3.898, 9.879], [-7.898, 1.949, 9.879], [-11.283, 0.0, 9.879], [0.0, 0.0, 8.376], [0.0, 3.898, 8.376], [-3.385, 1.949, 8.376], [-6.77, 0.0, 8.376], [-10.155, -1.949, 8.376], [-13.54, -3.898, 8.376], [0.0, 7.795, 8.376], [-3.385, 5.847, 8.376], [-6.77, 3.898, 8.376], [-10.155, 1.949, 8.376], [-13.54, 0.0, 8.376], [-3.385, 9.744, 8.376], [-6.77, 7.795, 8.376], [-10.155, 5.847, 8.376], [-13.54, 3.898, 8.376], [-15.796, 3.898, 7.095], [-15.796, -3.898, 7.095], [-2.257, 0.0, 7.095], [-5.642, -1.949, 7.095], [-9.026, 7.795, 7.095], [-12.411, 5.847, 7.095], [-15.796, 0.0, 7.095], [-2.257, 3.898, 7.095], [-5.642, 1.949, 7.095], [-9.026, 0.0, 7.095], [-12.411, -1.949, 7.095], [-2.257, 7.795, 7.095], [-5.642, 5.847, 7.095], [-9.026, 3.898, 7.095], [-12.411, 1.949, 7.095]]}}], "notes_on_the_results": {"notes": ["in the first cell, the contact's top layer has distorted, by up to 0.11 Å, as in a charge density wave that fits this cell or by the sheet's pull, while the slab's bottom was held flat, so the barriers and the step in the vacuum level include any change that this makes in the contact", "in the second cell, the contact's top layer has distorted, by up to 0.09 Å, as in a charge density wave that fits this cell or by the sheet's pull, while the slab's bottom was held flat, so the barriers and the step in the vacuum level include any change that this makes in the contact", "in the second cell, the atoms of the sheet's lowest plane lie from 2.88 to 3.39 Å over the contact's top plane, and the barriers are means over places that differ by up to 0.04 eV"]}, "run_times": ["starting structure from the learned potential PET-MAD, 2 runs (126 to 156 atoms): 68 to 71 s each on 16 vCPUs (AMD EPYC).", "r²SCAN+rVV10 relaxation in our DFT code, 2 runs (126 to 156 atoms): 745 to 2,584 s each on 60 vCPUs (AMD EPYC, Intel Xeon).", "r²SCAN+rVV10 single point in our DFT code, 2 runs (126 to 156 atoms): 348 to 656 s each on 60 vCPUs (AMD EPYC, Intel Xeon).", "r²SCAN+rVV10 single points on the whole and its two parts in our DFT code, 2 runs (126 to 156 atoms): 273 to 606 s each on 60 vCPUs (AMD EPYC, Intel Xeon)."]}